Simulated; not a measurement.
{"formula": "Hf3Zr2TaN6", "space_group": "C2/m", "property": "orbital make-up of the electronic states", "method": {"name": "r²SCAN, with Löwdin's projections of the states", "program": "our DFT code", "known_error": "In our tests on 61 crystals, our DFT code and VASP agreed within 0.05 eV on a centre and 1 point on a share nine times in ten, but another choice of orbitals often changes a share by 10 to 60% of itself, and typically moves a centre by 0.1 eV, or by 0.3 for an early metal's d and 0.7 for a metal's p."}, "notes": ["Our DFT code projects the states on free atoms' orbitals, made orthogonal by Löwdin's method, and our own script averages over energy, so counts and shares are approximate.", "A shell's centre is the mean energy of the middle 80% of its filled states, over all its element's atoms, and its marks are the means around their 10% and 90% points. Its count includes its share of the bonds, so a formally empty shell has one too.", "What a shell has below the lowest energy that is counted, as in the 2s bands of N, O and F, is left out, so its count can be short.", "Energies are from the Fermi level, and states are counted down to −12 eV. A shell may have gaps between its marks, so its centre is a mean and needn't be a level. Weight in a distant band can pull a mark far out, and the centre too.", "Densities of states are of both spins, and are converged to about 5%, except beside narrow peaks and in dips. Those at the Fermi level are averaged over about 0.1 eV, so beside a steep edge they take in its tail.", "The rest of the states lies in shells that aren't named, such as most elements' outer s, or in no orbital, as between the atoms. Most metals' empty p shells aren't projected on, so their neighbours' counts and shares take in part of that weight.", "These states are calculated without spin–orbit coupling, which would split Hf 5d and Ta 5d."], "values": {"filled_shells": {"Hf 5d": {"electrons_per_atom": 2.3, "centre_eV": -5.08, "lower_mark_eV": -7.7, "upper_mark_eV": -0.8}, "Zr 4d": {"electrons_per_atom": 2.5, "centre_eV": -4.33, "lower_mark_eV": -7.4, "upper_mark_eV": -0.5}, "Ta 5d": {"electrons_per_atom": 3.4, "centre_eV": -3.89, "lower_mark_eV": -7.2, "upper_mark_eV": -0.4}, "N 2p": {"electrons_per_atom": 4.1, "centre_eV": -5.89, "lower_mark_eV": -7.6, "upper_mark_eV": -3.9}}, "states_at_the_fermi_level_per_eV_per_atom": 0.33, "mean_states_per_eV_per_atom_in_ranges_from_the_fermi_level": {"−1.5 to 0 eV": 0.26, "−0.3 to 0 eV": 0.31, "0 to 0.3 eV": 0.32, "0 to 1.5 eV": 0.36}, "shares_at_the_fermi_level_percent": {"Zr 4d": 30, "Hf 5d": 28, "Ta 5d": 20, "N 2p": 17, "the rest": 4}, "states_at_the_fermi_level_per_eV_per_atom_of_its_element": {"Hf 5d": 0.37, "Zr 4d": 0.59, "Ta 5d": 0.77, "N 2p": 0.11}}, "structure": {"cell": {"a": 5.532, "b": 9.576, "c": 5.554, "beta": 109.29}, "sites": [["Hf", "2a", 0, 0, 0], ["Hf", "4g", 0, 0.3342, 0], ["Zr", "4h", 0, 0.1662, 0.5], ["Ta", "2d", 0, 0.5, 0.5], ["N", "4i", 0.2561, 0, 0.7598], ["N", "8j", 0.2488, 0.1657, 0.242]], "relaxed_in": "r²SCAN", "starting_structure": "a calculated one from the Alexandria database"}, "ground_state": {"method": "r²SCAN", "program": "our DFT code", "energy_above_hull_meV_per_atom": 101, "magnetic_order": "none"}, "notes_on_the_results": {"notes": ["Within 1.5 eV of the Fermi level the density of states, per eV and atom and averaged over about 0.1 eV, is highest (0.40) at +1.45 eV. Within 1.5 eV of the Fermi level it is lowest (0.19) at the lower end of that range."]}, "run_times": {"this_property": ["Our DFT code, r²SCAN single point with density of states (12 atoms, 448 k-points, 2,548-point k-mesh for the density of states): 76 s on 16 vCPUs (AMD EPYC)."]}}